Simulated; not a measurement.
{"formula": "Pd2AgZn9", "space_group": "P4/mmm", "property": "plasma frequency and Fermi velocity", "method": {"name": "r²SCAN", "program": "The DFT code and BoltzTraP2 26.3.1", "known_error": "In our tests on 28 metals, its plasma frequencies missed the measured ones by 13% in the median and were mostly too high, most of all in the magnets Fe and FeSn, at 1.7 and 2.6 times the measured."}, "notes": ["BoltzTraP2 interpolated the bands from 767 irreducible k-points. The sums over the Fermi surface are at 300 K, without spin–orbit coupling. The plasma frequency is Drude's, unscreened. All electrons are taken to have one mean free path λ, which isn't calculated. Correlations that make electrons heavier are left out."], "structure": {"cell": {"a": 3.878, "c": 11.299}, "sites": [["Pd", "2g", 0, 0, 0.3365], ["Ag", "1a", 0, 0, 0], ["Zn", "1c", 0.5, 0.5, 0], ["Zn", "2e", 0, 0.5, 0.5], ["Zn", "2h", 0.5, 0.5, 0.336], ["Zn", "4i", 0, 0.5, 0.1726]], "relaxed_in": "r²SCAN", "starting_structure": "a calculated one from the Alexandria database"}, "values": {"plasma_frequency_eV": 7.91, "rms_fermi_velocity_1e5_m_per_s": 11.7, "resistivity_times_mean_free_path_1e-16_ohm_m2": 9.57, "lowest_plasma_frequency_eV": 7.67, "highest_plasma_frequency_eV": 8.02, "resistivity_times_mean_free_path_along_best_axis_1e-16_ohm_m2": 9.34, "resistivity_times_mean_free_path_along_worst_axis_1e-16_ohm_m2": 10.1}, "ground_state": {"method": "r²SCAN", "program": "dft", "energy_above_hull_meV_per_atom": 33, "magnetic_order": "none"}, "notes_on_the_results": {"notes": ["The plasma frequency is 8.02 eV in the ab plane and 7.67 along c, with a root mean square of 7.91. On their own k-mesh, these sums have 0.25 states per eV and atom at the Fermi level.", "The resistivity times λ is 9.34 × 10⁻¹⁶ Ω m² in the ab plane and 10.1 along c, with a harmonic mean of 9.57."]}, "run_times": {"this_property": ["r²SCAN single point with band energies (12 atoms, 256 k-points, bands at 56 k-points): 18 s on 4 vCPUs (AMD EPYC).", "r²SCAN single point with band energies, 6 runs (12 atoms, 256 k-points): from 10 s (bands at 126 k-points) to 24 s (bands at 320 k-points) on 16 vCPUs (AMD EPYC), summing to 1.9 min.", "BoltzTraP2, band interpolation and Boltzmann transport, 4 runs (12 atoms, 6 bands): from 14 s (315 irreducible k-points) to 31 s (126 irreducible k-points) on 4 vCPUs (AMD EPYC), summing to 95 s.", "Together these used 37 vCPU-minutes."]}}